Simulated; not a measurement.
{"formula": "CsRb2CdH5", "space_group": "I4/mcm", "property": "point defect", "of": {"defect": "Rb vacancy"}, "method": {"name": "r²SCAN supercell at one k-point, searched from several starting structures in PBEsol, corrected for its size, and set against HSE06's band edges", "program": "VASP 6.6.1, with our DFT code for the band edges and the permittivity, and pydefect 0.10.1 for the correction", "known_error": "This sort of defect wasn't checked systematically, but donors' levels deeper than 0.1 eV were 0.4 eV from measured ones on average, and anion vacancies' 0.6 eV, and localised holes were up to 0.8 eV too deep; formation energies were 0.5 eV off for Schottky and Frenkel pairs, nearly all in halides, and a like calculation of neutral oxygen vacancies was 0.8 eV off."}, "notes": ["Charges from +3 to −1 were calculated, in a supercell of 72 atoms whose images lie 11.4 Å apart. There, at one mean-value k-point, away from Γ, VASP relaxed 13 defect structures with PBEsol, and then, with r²SCAN, the best at each charge that the defect held. A relaxation stops, often at its first step in the second functional, once it is predicted to gain under 4 meV more in the first or 8 meV in the second, and that gain is counted. One that runs out of steps may have up to 50 meV left. The size correction (after Kumagai and Oba) uses a static permittivity of 7.4 to 8.1 by axis.", "The remaining notes are on the crystal's structure and ground state.", "The gap in r²SCAN is typically 20 to 30% too narrow, by our tests."], "caution": "Some of these results are doubtful; see the notes after them.", "structure": {"cell": {"a": 8.079, "c": 12.334}, "sites": [["Cs", "4a", 0, 0, 0.25], ["Rb", "8h", 0.1804, 0.6804, 0], ["Cd", "4b", 0, 0.5, 0.25], ["H", "4c", 0, 0, 0], ["H", "16l", 0.1269, 0.6269, 0.3413]], "relaxed_in": "r²SCAN", "starting_structure": "a calculated one from the Alexandria database"}, "values": {"host_band_gap_eV": 3.79, "stable_charges": [0, -1], "further_charges_may_be_stable": true, "transition_levels": [{"charges": "0/-1", "above_valence_band_eV": 0.86, "below_conduction_band_eV": 2.93, "kind": "hole localised at the defect"}], "formation_energy_with_fermi_level_at_valence_band_top_eV": {"0": 2.48, "-1": 3.34}, "formation_energy_with_fermi_level_in_mid_gap_eV": 1.45, "growth_for_these_energies": {"chemical_potentials_from_elements_at_0_K_eV": {"Rb": -0.19}, "in_equilibrium_with": ["solid Cs₃CdH₅ from the Materials Project", "solid Rb₃Cd₁₆ (structure by analogy)", "solid RbH from the Materials Project"]}, "unpaired_electrons": {"0": 1, "-1": 0}, "capture_of_a_carrier": {"charge_before": 0, "captures": "electron", "zero_phonon_line_eV": 2.93, "relaxation_energy_eV": 0.63, "mean_phonon_energy_meV": 58, "huang_rhys_factor": null, "classical_barrier_to_nonradiative_capture_eV": 2.12, "emission_peak_if_radiative_eV": 2.3, "emission_width_at_300_K_eV": 0.5}}, "ground_state": {"method": "r²SCAN", "program": "our DFT code", "energy_above_hull_meV_per_atom": 0, "magnetic_order": "none"}, "notes_on_the_results": {"notes": ["Aligned by the mean electrostatic potential, HSE06's valence-band top lies 0.46 eV below r²SCAN's, and its conduction-band bottom 0.16 eV above r²SCAN's, whose gap is 3.16 eV with the supercell's settings. Unless it is said below, a deep level stays put while those edges move, so its depth changes by that edge's shift.", "At the level (0/−1) the hole is localised on a single H (one with 2 Cs and 3 Rb neighbours). Its energy is taken from the orbital that it empties, in the distorted cell with that orbital filled, since r²SCAN would spread it out, and moves with the valence-band top from r²SCAN to HSE06. It isn't known whether the defect can turn positive, since no starting structure put a second hole into the first one's distortion.", "At a charge of −1, its 8 nearest H (at first 2.95 to 3.19 Å away) move about 0.2 Å outwards. At a charge of 0 the defect has the localised hole. 64% of its orbital is on one H, with 9% on one Rb nearby. The H's 3 bonds to Rb, of 2.74 to 2.90 Å, lengthen by between 0.10 and 0.33 Å, and its 2 bonds to Cs, of 3.02 Å, lengthen by 0.15 Å.", "By these energies the crystal can't form from H₂ at 1000 K and 1 bar (−0.71 eV for H), so the growth that needs the least of that gas is taken, whether or not it is the best.", "At a charge of 0 the defect can capture an electron from the conduction-band bottom, which frees 2.93 eV. The atoms then move, by 4.7 amu^½ Å in mass-weighted distance, and give 0.63 eV to phonons, so the emission peaks at 2.30 eV. Of that relaxation, 0.31 eV is the correction for the cell's size, mostly for the ions' polarisation beyond it. The motion and its forces are only those within the cell. By the forces that set off that motion, the phonons' mean energy is 58 meV, and so the Huang–Rhys factor is 11. That makes the band 0.45 eV wide at half its height in the cold, and 0.50 eV at 300 K. The two states' parabolas cross 2.1 eV up, which is the classical barrier to capture without light. Any error in HSE06's gap passes into these energies. Stiff modes rule the phonons' mean energy, and far softer ones the atoms' motion, so that Huang–Rhys factor can't be trusted. In our tests in GaN, this method's emission peaks were 0.15 to 0.9 eV too low.", "At a charge of +1, r²SCAN's own state would be stable. It is left out, since this method can't put a further hole's energy on the same footing as the trapped first one's, so the defect may well turn positive.", "These further numbers aren't settled. A state at a charge of +1 isn't counted, since this method can't put a further, loosely held hole on the same footing as the trapped first one. If it is counted, then by r²SCAN's own states, at +1, 0 and −1, without the trapped one, (+1/−1) lies 0.79 eV above the valence-band top.", "With the Fermi level at the valence-band top, Cd on Rb's site and a distant vacancy of Cd together cost 4.9 eV less, so there this vacancy may turn into such a pair. By this method a hole also traps itself in the perfect crystal, by 0.23 eV, so no more than the rest of its depth binds it to the defect.", "With the Fermi level less than 0.45 eV below the conduction-band bottom its energy is below zero, so it would form until it had pushed the Fermi level back.", "HSE06 often makes so wide a gap too narrow, by a few tenths of an eV or, in the widest, by over 2 eV, so levels may lie further from one edge or both than is given, and one just inside the true gap may be missed. The edges' error also passes into the formation energies of charged states, and of those with a shallow or localised carrier."]}, "run_times": {"this_property": ["Our DFT code, r²SCAN single point (18 atoms, 3×3×3 k-mesh): 7 s on 4 vCPUs (Intel Xeon).", "Our DFT code, HSE06 single point with band energies (18 atoms, 16 k-points, bands at 1 k-point): 44 s on 16 vCPUs (Intel Xeon).", "Our DFT code, r²SCAN single point with band energies (18 atoms, 75 k-points, bands at 4 k-points): 11 s on 4 vCPUs (Intel Xeon).", "Our DFT code, r²SCAN DFPT Γ-point phonons, permittivity and Born charges with their ground state (18 atoms, 3×3×3 k-mesh, further k-points of its own for the field's response): 42 s on 16 vCPUs (Intel Xeon).", "pydefect, finite-size charge corrections, 19 runs: 2 to 4 s each on 4 vCPUs (AMD EPYC), summing to 46 s.", "Its runs, timed or not, include those on the perfect crystal, and any on an element, but not those behind its hull of competing phases."]}}